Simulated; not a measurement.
{"conductor": "Ti (hcp)", "boundary": "(22-43)[1-100] symmetric tilt boundary", "disorientation_deg": 51, "series": ["The resistance of grain boundaries in Ti (hcp): symmetric tilt about [1-100]", "The resistance of grain boundaries in Ti (hcp): twins by 180° about the boundary's normal", "The resistance of the (22-43)[1-100] symmetric tilt boundary in hcp conductors"], "method": "Landauer transmission at zero bias between two semi-infinite perfect crystals, from plane-wave PAW DFT in our DFT code, in r²SCAN, PBEsol and LDA, all on one structure. The junction's potential comes from a slab of 146 atoms, with about 15 Å or more of each crystal, k-points that span 38 Å or more, a Gaussian smearing of 0.1 eV and no search for lower electronic states. Each crystal's potential comes from a bulk run of its own. The plane waves fade out smoothly around 360 eV in r²SCAN, 330 eV in PBEsol and 360 eV in LDA. The conductance per area, G, is averaged over the electrons' energies at 300 K, with the atoms at rest, and is summed over 608 inequivalent k-points in r²SCAN, which the program refined. With G₁ and G₂ the perfect crystals' ballistic conductances, the specific resistance is 1/G − (1/G₁ + 1/G₂)/2, a formula that takes the arriving electrons' directions to be randomised. G is both spins' sum, as if they mixed freely in the crystals. 1 fΩ m² is 10⁻¹⁵ Ω m². In r²SCAN, PBEsol and LDA we left out the program's second self-consistent run, at 300 K and on refined k-points.", "structure_found_by": "The clean boundary is flat, ordered and at 0 K. 8,362 trials on interatomic potentials, ranked by the learned potential PET-MAD, proposed its forms. r²SCAN relaxed the best in a periodic bicrystal, whose boundaries are about 13 Å apart, and this is the lowest that ended soundly, or the simplest that ties with it. It was then set between two perfect crystals at r²SCAN's lattice, which were held at the offset of that bicrystal's grains, and r²SCAN relaxed the 19 Å between them again, in a slab with about 7 Å or more of each.", "tests": "On 15 ordered grain boundaries in 11 conductors, 25 Å of each crystal in the slab changed the resistance by at most 0.5%. Relaxing a region about 10 Å thicker around each of those boundaries changed its resistance by at most 2%. As a second code, SIESTA with TBtrans repeated 200 of our smaller ordered boundaries in PBEsol, on the same structures and by the same formula. Of those, 95 had a guest, and 183 were drawn at random. It gave no result on 2 more. Our DFT code's whole resistance differed from SIESTA's by a median 1.3%, and by at most 20%.", "lab_check": "This method missed its lab check. As a share of what measured polycrystals show for each boundary crossed, which is itself uncertain by up to twofold, the median resistance of clean coincidence boundaries was about 90% in Al, 20% in Cu and 20% in Ni. Against less certain measurements it was about 50% in Au and 80% in Mo. Aluminium's coherent twin resisted 9 times as much as in its one measurement, in each of two programs. Earlier studies by this method missed too, as real boundaries in bulk metals resisted more than the calculated ones.", "doubts": ["Some of these results are doubtful; see the notes after them."], "results": {"r²SCAN": {"specific_resistance_fOhm_m2": 3.27, "conductance_per_fOhm_m2": 0.2044, "perfect_crystal's_ballistic_conductance_per_fOhm_m2": 0.615, "percent_of_channels_reflected": 66.8, "specific_resistance_by_spin_fOhm_m2": {"up": 6.56, "down": 6.54}, "largest_moment_inside_each_crystal_muB": [-0.11, -0.12], "program's_estimate_of_the_k_sum's_error_in_the_conductance_percent": 0.9}, "PBEsol": {"specific_resistance_fOhm_m2": 2.6, "conductance_per_fOhm_m2": 0.24, "perfect_crystal's_ballistic_conductance_per_fOhm_m2": 0.64, "percent_of_channels_reflected": 62.5, "specific_resistance_by_spin_fOhm_m2": {"up": 5.21, "down": 5.21}, "program's_estimate_of_the_k_sum's_error_in_the_conductance_percent": 0.9}, "LDA": {"specific_resistance_fOhm_m2": 2.49, "conductance_per_fOhm_m2": 0.2476, "perfect_crystal's_ballistic_conductance_per_fOhm_m2": 0.646, "percent_of_channels_reflected": 61.7, "specific_resistance_by_spin_fOhm_m2": {"up": 4.97, "down": 4.97}, "program's_estimate_of_the_k_sum's_error_in_the_conductance_percent": 0.9}}, "range_across_methods_as_percent_of_their_mean": 27.8, "resistivity_that_one_such_boundary_across_a_line_every_10_nm_would_add_uOhm_cm": {"r²SCAN": 32.7, "PBEsol": 26.0, "LDA": 24.9}, "copper_calculated_likewise": {"boundary": "Σ5 (210)[001] symmetric tilt boundary", "specific_resistance_fOhm_m2": {"r²SCAN": 0.142, "PBEsol": 0.14, "LAK": 0.146}, "this_boundary's_over_that": {"r²SCAN": 23, "PBEsol": 19}}, "the_boundary": {"about": "In r²SCAN, for the clean boundary in the periodic bicrystal. A bond joins atoms within 3.52 Å. An atom is disturbed if its neighbours lie, as a root mean square, over a tenth of the shortest bond from their places in either grain.", "lattice_constants_A": [2.936, 2.936, 4.638], "energy_J_m2": 0.655, "excess_volume_A3_per_A2": 0.15, "repeat's_area_A2": 52.2, "the_boundary's_plane_is": "a glide plane", "disturbed_atoms_per_nm2": 46.0, "net_bonds_missing_per_nm2": 5.7, "shortest_distances_A": {"bicrystal": {"Ti–Ti": 2.61}, "bulk": {"Ti–Ti": 2.87}}}, "its_electrons": {"method": "r²SCAN", "percent_reflected_at_0.15_eV_below_the_Fermi_level_at_it_and_0.15_eV_above": [67, 67, 66], "least_and_most_moment_muB": {"Ti": [-0.62, 0.62]}}, "structure": {"repeat_in_the_plane_A": [[5.0848, 0.0, 0.0], [2.5424, 10.2688, 0.0]], "lower_crystal": {"fills_the_heights_below_A": 3.39, "vectors_A": [[5.0848, 0.0, 0.0], [2.5424, 10.2688, 0.0], [-2.5424, -4.8197, 0.663]], "atoms_A": [["Ti", 2.966, 5.867, 5.214], ["Ti", 4.661, 3.772, 6.208]]}, "atoms_between_A": [["Ti", 4.673, 2.522, 3.559], ["Ti", 5.507, 5.254, 3.89], ["Ti", 4.662, 7.975, 4.234], ["Ti", 2.977, 0.427, 4.543], ["Ti", 2.104, 3.153, 4.894], ["Ti", 2.974, 5.872, 5.214], ["Ti", 7.196, 8.581, 5.545], ["Ti", 0.438, 1.011, 5.86], ["Ti", 4.658, 3.757, 6.191], ["Ti", 5.49, 6.479, 6.55], ["Ti", 4.718, 9.209, 6.882], ["Ti", 2.968, 1.643, 7.176], ["Ti", 2.148, 4.441, 7.524], ["Ti", 2.938, 7.205, 7.877], ["Ti", 7.243, 9.874, 8.271], ["Ti", 5.58, 2.305, 8.467], ["Ti", 4.602, 5.132, 8.867], ["Ti", 5.503, 7.772, 9.257], ["Ti", 2.106, 0.125, 9.555], ["Ti", 3.065, 2.831, 9.711], ["Ti", 2.135, 5.7, 10.093], ["Ti", 2.847, 8.279, 10.741], ["Ti", 4.848, 0.8, 10.842], ["Ti", 5.452, 3.584, 10.935], ["Ti", 5.251, 6.804, 11.889], ["Ti", 5.454, 9.56, 12.168], ["Ti", 3.326, 4.61, 12.184], ["Ti", 2.155, 2.048, 12.221], ["Ti", 4.697, 2.048, 13.275], ["Ti", 5.868, 4.61, 13.312], ["Ti", 2.912, 9.56, 13.328], ["Ti", 2.709, 6.804, 13.606], ["Ti", 2.91, 3.584, 14.56], ["Ti", 2.306, 0.8, 14.654], ["Ti", 5.389, 8.279, 14.755], ["Ti", 4.677, 5.7, 15.403], ["Ti", 5.607, 2.831, 15.785], ["Ti", 4.649, 0.125, 15.94], ["Ti", 2.961, 7.772, 16.239], ["Ti", 2.06, 5.132, 16.629], ["Ti", 3.037, 2.305, 17.029], ["Ti", 4.701, 9.874, 17.225], ["Ti", 5.48, 7.205, 17.619], ["Ti", 4.69, 4.441, 17.972], ["Ti", 0.425, 1.643, 18.32], ["Ti", 7.261, 9.209, 18.614], ["Ti", 2.947, 6.479, 18.946], ["Ti", 2.115, 3.757, 19.305], ["Ti", 2.981, 1.011, 19.636], ["Ti", 4.653, 8.581, 19.951], ["Ti", 5.517, 5.872, 20.282], ["Ti", 4.646, 3.153, 20.602], ["Ti", 0.435, 0.427, 20.953], ["Ti", 2.119, 7.975, 21.262], ["Ti", 2.965, 5.254, 21.606], ["Ti", 2.131, 2.522, 21.937]], "upper_crystal": {"fills_the_heights_above_A": 22.105, "vectors_A": [[-5.0848, 0.0, 0.0], [-2.5424, -10.2688, 0.0], [2.5424, 4.8197, 0.663]], "atoms_A": [["Ti", 4.661, 4.402, 17.962], ["Ti", 2.966, 6.497, 18.956]]}}, "notes_on_the_results": {"doubts": ["In r²SCAN, PBEsol and LDA: the program warned of uncompensated moments.", "In PBEsol and LDA: the program warned of lost moment."]}, "run_times": ["r²SCAN relaxation between two leads, in our DFT code (98 atoms): 50 s on one H100.", "r²SCAN transmission in our DFT code (146 atoms): 477 s on one H100.", "PBEsol transmission in our DFT code (146 atoms): 450 s on one H100.", "LDA transmission in our DFT code (146 atoms): 469 s on one H100."]}